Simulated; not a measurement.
{"formula": "Ca2MgO3", "space_group": "P-3m1", "property": "surface energy and band edges", "of": {"face": "(1 0 -1 1)", "terminations": ["half a plane of Ca, with O at 0.42 Å and Ca at 0.83 Å beneath it as cut", "half a plane of Ca, with O at 0.42 Å and Mg at 0.91 Å beneath it as cut"]}, "method": {"name": "r²SCAN on a slab, with HSE06 for the band edges that are marked so", "program": "dft", "known_error": "In our tests on ten faces, ionisation energies were on average 0.4 eV off in HSE06 and 0.8 in r²SCAN, and up to 1.1 and 1.7 too low (MgO), and seven faces' affinities 0.3 and 0.4 eV off on average, and up to 0.9 and 1.2; the surface energy is untested."}, "notes": ["The band edges are the crystal's own, and leave out the face's states in the gap, which either side may hold.", "The cut leaves half of one plane on each side, and a face that ends in a whole plane can have very different values.", "The cut breaks 18.1 Ca–O (2.35 Å) and 7.2 Mg–O (2.22 Å) bonds per nm², for the two new faces together.", "The slab's two sides differ, so its energy and stress are their means, and any pair of numbers is in the order of the terminations.", "The slab is bare and stoichiometric. A learned potential (PET-OMat) chose its cut and starting positions, from which r²SCAN relaxed it, with its middle held. A reconstruction may have been missed.", "The remaining notes are on the crystal's structure and ground state.", "The gap in r²SCAN is typically 20 to 30% too narrow, by our tests."], "caution": "Some of these results are doubtful; see the notes after them.", "values": {"mean_surface_energy_J_per_m2": 1.2, "ionisation_energy_eV": [3.83, 3.78], "electron_affinity_eV": [-0.77, -0.82], "ionisation_energy_hse06_eV": [4.44, 4.39], "electron_affinity_hse06_eV": [-1.29, -1.34], "filled_surface_states_above_valence_top_eV": 0.15, "empty_surface_states_below_conduction_bottom_eV": 1.69, "mean_tensile_surface_stress_averaged_over_directions_N_per_m": 1.5, "outer_atoms_move_out_from_slab_middle_A": [{"Ca": 0.18}, {"Ca": 0.13}]}, "structure": {"cell": {"a": 3.257, "c": 7.999}, "sites": [["Ca", "2d", "1/3", "2/3", 0.323], ["Mg", "1a", 0, 0, 0], ["O", "1b", 0, 0, 0.5], ["O", "2d", "1/3", "2/3", 0.8536]], "relaxed_in": "r²SCAN", "starting_structure": "a calculated one from the Open Quantum Materials Database", "slab": {"atoms": 84, "thickness_A": 18.6, "surface_cell": {"a": 6.51, "b": 8.64, "gamma": 79.1}}}, "ground_state": {"method": "r²SCAN", "program": "dft", "energy_above_hull_meV_per_atom": 80, "magnetic_order": "none"}, "notes_on_the_results": {"notes": ["The lowest of the face's empty states lies only 0.87 eV under the lower of the two vacuum levels. If it's on that side, it may reach well outside the face.", "Another cut of this face gives 1.28 J/m²."]}, "run_times": {"this_property": ["The learned potential PET-OMat, first guess at the structure, which DFT may not use (6 atoms): 11 s on 4 vCPUs (AMD EPYC).", "The learned potential PET-OMat, screening and relaxations of candidate slabs, 3 runs (at most 128 atoms): from 50 s (1 face) to 3.2 min (14 faces) on 16 vCPUs (AMD EPYC), summing to 4.8 min.", "r²SCAN relaxation in a fixed cell (30 atoms, 10 k-points, cell with vacuum, 4 steps): 18 s on 4 vCPUs (Intel Xeon 6975P-C).", "r²SCAN single point, 2 runs: 8 s (6 atoms, 231 k-points) and 18 s (30 atoms, 21 k-points, cell with vacuum) on 4 vCPUs (Intel Xeon 6975P-C).", "r²SCAN relaxation in a fixed cell, 7 runs (cell with vacuum): from 20 s (48 atoms, 10 k-points, 5 steps) to 52 s (84 atoms, 6 k-points, 6 steps) on 16 vCPUs (AMD EPYC), summing to 3.7 min.", "r²SCAN single point, 11 runs (cell with vacuum): from 15 s (60 atoms, 4 k-points) to 70 s (84 atoms, 12 k-points) on 16 vCPUs (AMD EPYC), summing to 6.6 min.", "r²SCAN single point, 3 runs: from 9 s (6 atoms, 216 k-points) to 18 s (30 atoms, 8 k-points, cell with vacuum) on 4 vCPUs (AMD EPYC), summing to 39 s.", "r²SCAN single point with band energies, 4 runs (cell with vacuum): from 40 s (48 atoms, 21 k-points, bands at 23 k-points) to 2.4 min (84 atoms, 12 k-points, bands at 20 k-points) on 16 vCPUs (AMD EPYC), summing to 5.9 min.", "r²SCAN single point with band energies, 2 runs (6 atoms, bands at 1 k-point): 4 s (72 k-points) and 4 s (144 k-points) on 4 vCPUs (Intel Xeon).", "HSE06 single point with band energies (6 atoms, 72 k-points, bands at 1 k-point): 5 s on 16 vCPUs (AMD EPYC).", "HSE06 single point, 4 runs (cell with vacuum): from 37 s (30 atoms, 8 k-points) to 68 s (60 atoms, 4 k-points) on 16 vCPUs (AMD EPYC), summing to 3.7 min.", "Together these used 6.7 vCPU-hours.", "These runs were for 4 cuts of its faces together."]}}